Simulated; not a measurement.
{"formula": "C6H3KN2O4", "space_group": "Cc", "property": "electronic permittivity and Born charges", "method": {"name": "HSE06 perturbation theory, with the ions held, on the structure from r²SCAN+rVV10", "program": "dft", "known_error": "In our tests of HSE06 on 19 crystals without moments, the electronic permittivity was typically 2% from the measured one, and at worst 35% too low, but no tested crystal was molecular or hydrogen-bonded."}, "notes": ["The indices and the reflectance, at normal incidence, hold well below the gap and above the vibrations, and the polarisability is by Clausius and Mossotti's relation. A single permittivity is a mean over directions, and the single index and the reflectance follow from the mean electronic permittivity. The principal indices are listed lowest first, and the birefringence is their spread.", "Tensors have x along a and y in the plane of a and b, and a Born tensor is that of the atom at its site's listed position, with a row for each direction of the field. An element's sites are numbered in the structure's order.", "The structure's stability wasn't tested in HSE06.", "The remaining notes are on the crystal's structure and ground state.", "The gap in r²SCAN+rVV10 is typically 20 to 30% too narrow, by our tests."], "structure": {"cell": {"a": 4.207, "b": 12.348, "c": 13.736, "beta": 91.99}, "sites": [["K", "4a", 0, -0.0004, 0], ["C", "4a", -0.0008, 0.4406, 0.7489], ["C", "4a", 0.0984, 0.2716, 0.1069], ["C", "4a", 0.1803, 0.2838, 0.8161], ["C", "4a", 0.3156, 0.216, 0.1814], ["C", "4a", 0.3964, 0.2276, 0.8904], ["C", "4a", 0.4977, 0.2753, 0.2488], ["O", "4a", 0.0656, 0.2064, 0.4429], ["O", "4a", 0.0902, 0.3714, 0.1021], ["O", "4a", 0.4045, 0.128, 0.8956], ["O", "4a", 0.4308, 0.2942, 0.5544], ["N", "4a", 0.1784, 0.3919, 0.8177], ["N", "4a", 0.3193, 0.1078, 0.1801], ["H", "4a", -0.0001, 0.4718, 0.2488], ["H", "4a", 0.244, 0.2497, 0.4975], ["H", "4a", 0.4973, 0.363, 0.2487]], "relaxed_in": "r²SCAN+rVV10", "starting_structure": "a measured one from the Crystallography Open Database"}, "values": {"electronic_permittivity": 2.59, "refractive_index": 1.61, "principal_refractive_indices": [1.408, 1.653, 1.744], "birefringence": 0.336, "reflectance_below_the_gap": 0.054, "electronic_polarisability_Å3_per_formula_unit": 14.7, "electronic_permittivity_tensor": [[2.44, 0, 0.52], [0, 2.73, 0], [0.52, 0, 2.58]], "born_charges_e": [{"site": "K", "mean": 1.32, "tensor": [[1.08, 0.12, 0.11], [0.08, 1.6, 0.06], [0, 0.13, 1.3]]}, {"site": "C1", "mean": 0.48, "tensor": [[0.17, 0, -0.02], [0, 1.07, 0], [0.07, 0, 0.19]]}, {"site": "C2", "mean": 1.73, "tensor": [[1.38, 0.32, 1.04], [0.21, 2.15, 0.12], [1.04, 0.27, 1.66]]}, {"site": "C3", "mean": 0.29, "tensor": [[0.28, 0.31, 0.09], [-0.03, 0.29, -0.03], [0.09, 0.36, 0.29]]}, {"site": "C4", "mean": 0.3, "tensor": [[0.29, 0.3, 0.1], [-0.03, 0.29, -0.04], [0.09, 0.35, 0.31]]}, {"site": "C5", "mean": 1.74, "tensor": [[1.4, 0.32, 1.04], [0.21, 2.14, 0.11], [1.05, 0.25, 1.67]]}, {"site": "C6", "mean": -0.37, "tensor": [[-0.45, 0, -0.47], [0, -0.07, 0], [-0.46, 0, -0.59]]}, {"site": "O1", "mean": -1.62, "tensor": [[-1.74, -0.01, -1.28], [0.36, -1.09, 0.37], [-1.26, 0.01, -2.02]]}, {"site": "O2", "mean": -1.25, "tensor": [[-0.87, -0.07, -0.22], [0.14, -1.92, 0.17], [-0.2, -0.01, -0.97]]}, {"site": "O3", "mean": -1.24, "tensor": [[-0.86, -0.07, -0.22], [0.14, -1.89, 0.17], [-0.21, 0, -0.97]]}, {"site": "O4", "mean": -1.63, "tensor": [[-1.73, 0, -1.26], [0.36, -1.12, 0.38], [-1.24, 0.03, -2.03]]}, {"site": "N1", "mean": -0.64, "tensor": [[-0.45, -0.22, -0.11], [0.15, -0.96, 0.14], [-0.17, -0.22, -0.5]]}, {"site": "N2", "mean": -0.64, "tensor": [[-0.45, -0.21, -0.11], [0.15, -0.96, 0.13], [-0.17, -0.21, -0.5]]}, {"site": "H1", "mean": 0.12, "tensor": [[0.1, 0, -0.06], [0, 0.11, 0], [-0.03, 0, 0.14]]}, {"site": "H2", "mean": 1.24, "tensor": [[1.65, 0.78, 1.36], [0.11, 0.24, 0.13], [1.38, 0.84, 1.84]]}, {"site": "H3", "mean": 0.17, "tensor": [[0.2, 0, 0.02], [0, 0.12, 0], [0.01, 0, 0.18]]}]}, "ground_state": {"method": "r²SCAN+rVV10", "program": "dft", "energy_above_hull_meV_per_atom": 185, "magnetic_order": "none"}, "run_times": {"this_property": ["HSE06 single point (32 atoms, 12 k-points): 20 s on 16 vCPUs (AMD EPYC).", "HSE06 DFPT permittivity and Born charges with their ground state (32 atoms, 12 k-points, further k-points of its own for the field's response): 96 s on 16 vCPUs (AMD EPYC).", "Together these used 31 vCPU-minutes."]}}